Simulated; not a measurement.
{"formula": "WSe2", "space_group": "P-6m2", "property": "dielectric response", "method": {"name": "r²SCAN perturbation theory for the field, and r²SCAN+rVV10 finite displacements for the vibrations, at 0 K", "program": "dft", "known_error": "In our tests against measurements, in r²SCAN, electronic permittivities over 5, in transition metals' compounds, were typically 16% too high (12 crystals), and static ones under 20 in those compounds were 13% off (10, mostly measured at room temperature)."}, "notes": ["In our tests on crystals that have gaps under 1.5 eV and no Pb or Bi, the electronic permittivity was up to 40% off.", "The indices and the reflectance, at normal incidence, hold well below the gap and above the vibrations, and the polarisability is by Clausius and Mossotti's relation. A single permittivity is a mean over directions, and the single index and the reflectance follow from the mean electronic permittivity. The principal indices are listed lowest first, and the birefringence is their spread.", "Tensors have x along a and y in the plane of a and b, and a Born tensor is that of the atom at its site's listed position, with a row for each direction of the field. An element's sites are numbered in the structure's order.", "The listed frequencies are harmonic, at Γ and transverse, with each degenerate set given once. Stability away from Γ wasn't calculated.", "The static permittivity is for a cell that keeps its shape, so it leaves out any part from a piezoelectric strain.", "The values leave out spin–orbit coupling.", "The remaining notes are on the crystal's structure and ground state.", "The gap in r²SCAN+rVV10 is typically 20 to 30% too narrow, by our tests.", "With spin–orbit coupling a gap in r²SCAN+rVV10 is usually too narrow, so it needn't be nearer the real one than the gap without."], "caution": "Some of these results are doubtful; see the notes after them.", "values": {"static_permittivity": 11.7, "electronic_permittivity": 11.6, "ionic_permittivity": 0.12, "refractive_index": 3.4, "principal_refractive_indices": [2.469, 3.781, 3.781], "birefringence": 1.312, "reflectance_below_the_gap": 0.298, "electronic_polarisability_Å3_per_formula_unit": 11.6, "static_permittivity_tensor": [[14.5, 0, 0], [0, 14.5, 0], [0, 0, 6.13]], "electronic_permittivity_tensor": [[14.3, 0, 0], [0, 14.3, 0], [0, 0, 6.09]], "born_charges_e": [{"site": "W1", "mean": -0.86, "tensor": [[-1.05, 0, 0], [0, -1.05, 0], [0, 0, -0.48]]}, {"site": "W2", "mean": -0.86, "tensor": [[-1.03, 0, 0], [0, -1.03, 0], [0, 0, -0.52]]}, {"site": "W3", "mean": -0.89, "tensor": [[-1.06, 0, 0], [0, -1.06, 0], [0, 0, -0.56]]}, {"site": "Se1", "mean": 0.45, "tensor": [[0.53, 0, 0], [0, 0.53, 0], [0, 0, 0.29]]}, {"site": "Se2", "mean": 0.43, "tensor": [[0.52, 0, 0], [0, 0.52, 0], [0, 0, 0.24]]}, {"site": "Se3", "mean": 0.44, "tensor": [[0.53, 0, 0], [0, 0.53, 0], [0, 0, 0.26]]}, {"site": "Se4", "mean": 0.43, "tensor": [[0.52, 0, 0], [0, 0.52, 0], [0, 0, 0.26]]}], "infrared_active_frequencies_cm-1": [11, 18, 24, 34, 175, 248, 248, 248, 253, 308, 310, 311], "permittivity_that_each_adds": [0.0, 0.0, 0.0, 0.0, 0.0, 0.11, 0.0, 0.0, 0.0, 0.01, 0.0, 0.0], "other_optical_frequencies_cm-1": [12, 24, 174, 175, 176, 248, 251, 253, 255, 310], "highest_polar_longitudinal_frequency_cm-1": 311}, "measured": ["Measured on WSe2 (P63/mmc): highest zone-centre phonon 310 cm⁻¹ (resonant Raman scattering).", "Measured on WSe2 (P63/mmc): refractive index 4.5.", "Measured on WSe2 (P63/mmc): refractive index 4.5 (at 589 nm, only one index listed).", "Measured on WSe2 (layered, uniaxial, P63/mmc): size of the birefringence 1.34 (at 1550 nm, optically negative, spectroscopic ellipsometry).", "Measured on WSe2 (P63/mmc): static permittivity 9 (along c).", "Measured on WSe2 (P63/mmc): static permittivity 16 (in the basal plane)."], "structure": {"cell": {"a": 3.303, "c": 26.503}, "sites": [["W", "1a", 0, 0, 0], ["W", "1d", "1/3", "2/3", 0.5], ["W", "2g", 0, 0, 0.2517], ["Se", "2g", 0, 0, 0.4372], ["Se", "2h", "1/3", "2/3", 0.0628], ["Se", "2i", "2/3", "1/3", 0.1889], ["Se", "2i", "2/3", "1/3", 0.3145]], "relaxed_in": "r²SCAN+rVV10", "starting_structure": "a calculated one from the Open Quantum Materials Database"}, "ground_state": {"method": "r²SCAN+rVV10", "program": "dft", "energy_above_hull_meV_per_atom": 5, "magnetic_order": "none"}, "notes_on_the_results": {"notes": ["Of the 0.12 that the ions add to the mean permittivity, 0.11 comes from the vibration at 248 cm⁻¹ (kinetic energy 54% Se and 46% W). The polar vibrations' mean frequency, weighted by what each adds and taken over inverse squares, is 251 cm⁻¹. That leaves out those under 248 cm⁻¹, which together add under 0.01.", "The lowest optical vibration's kinetic energy is 54% W and 46% Se, and the highest one's 55% Se and 45% W.", "The lowest frequency is too near zero to tell whether the crystal would distort, since for such a vibration a real one under 20 cm⁻¹ can't be told from an imaginary one.", "The remaining notes are on the crystal's structure and ground state.", "The crystal lies 5 meV per atom above another structure of this formula, a measured one (COD 9012193) in space group P6_3/mmc."]}, "run_times": {"this_property": ["r²SCAN+rVV10 finite-difference Γ-point phonons with their ground state (12 atoms, 64 k-points): 52 s on 16 vCPUs (AMD EPYC).", "r²SCAN DFPT permittivity and Born charges with their ground state (12 atoms, 64 k-points, further k-points of its own for the field's response): 17 s on 16 vCPUs (AMD EPYC).", "Together these used 18 vCPU-minutes."]}}